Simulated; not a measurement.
{"formula": "K3CrO4", "space_group": "Fmm2", "property": "magnetic ordering temperature, exchange couplings and magnons", "method": {"name": "r²SCAN+U (U = 1 eV on Cr) fit to collinear orders' energies, with a classical Monte Carlo", "program": "The DFT code and UppASD 6.0.2", "known_error": "On oxides and fluorides with a U it was mostly too low, and came within a quarter of the measured ordering temperature for 7 of 9 in our first test but only 1 of 11 in a second, where it gave 0.1 to 2 times the measured one, and it was far too high for a ferromagnetic iodide."}, "notes": ["These values belong to the calculated collinear order, which may well not be the real one, and another order would have others.", "The couplings are from the energies of collinear orders, with the relaxed crystal held. 14 runs were made, in cells of up to 32 atoms. The k-meshes have 36 to 72 points.", "The model leaves out anisotropy, which can hold a collinear order against a small gain.", "The Curie–Weiss temperature is much rougher than an ordering temperature, and can have the wrong sign where couplings compete.", "A coupling's neighbours are the number of such pairs that an atom of its first site has, on average.", "With the same couplings, quantum spins S would have mean-field and Curie–Weiss temperatures (S + 1)/S times as large as these classical ones.", "With a U the couplings and magnons may still be too strong. Classical spins order too low, which can hide that in the temperature.", "The remaining notes are on the crystal's structure and ground state.", "r²SCAN+U can choose the wrong magnetic order, or give one to a crystal that really has none."], "caution": "Some of these results are doubtful; see the notes after them.", "structure": {"cell": {"a": 8.024, "b": 10.095, "c": 6.81}, "sites": [["K", "4a", 0, 0, 0], ["K", "8b", 0.25, 0.25, 0.156], ["Cr", "4a", 0, 0, 0.4997], ["O", "8c", 0, 0.1479, 0.3751], ["O", "8d", 0.1714, 0, 0.6464]], "relaxed_in": "r²SCAN+U (U = 1 eV on Cr)", "starting_structure": "a calculated one from the Materials Project"}, "values": {"neel_temperature_K": null, "mean_field_temperature_K": null, "curie_weiss_temperature_K": -4.3, "model_keeps_the_order": false, "magnon_bandwidth_meV": null, "mean_spins_with_what_they_induce_μB": {"Cr": 1.0}, "chief_couplings": [{"pair": "Cr–Cr", "distance_Å": 5.26, "neighbours": 4, "spins": "opposed", "J_meV": -0.16}, {"pair": "Cr–Cr", "distance_Å": 6.09, "neighbours": 4, "spins": "parallel", "J_meV": -0.1}, {"pair": "Cr–Cr", "distance_Å": 6.45, "neighbours": 4, "spins": "opposed", "J_meV": -0.01}, {"pair": "Cr–Cr", "distance_Å": 6.81, "neighbours": 2, "spins": "parallel", "J_meV": 0.01}, {"pair": "Cr–Cr", "distance_Å": 8.02, "neighbours": 2, "spins": "parallel", "J_meV": -0.03}]}, "ground_state": {"method": "r²SCAN+U", "program": "dft", "energy_above_hull_meV_per_atom": 43, "magnetic_order": "antiferromagnetic", "kind_of_order_is_decided_in_this_method": false}, "notes_on_the_results": {"notes": ["They are fitted to E = −Σ J e·e over pairs of unit vectors, so a positive J favours parallel spins. There are 5 couplings, out to 8.0 Å, which take in those of longer bonds. The fit misses the energies by 0.00 meV per spin, where those energies span 1.0 meV per spin. One of the orders lies 0.35 meV per spin below the calculated order.", "All of one atom's couplings add up to: Cr +0.26 meV. In such a sum each counts as positive where it favours this order. In the model, parallel spins lie 0.68 meV per spin above this order, with the structure held.", "Cooled in UppASD, the model ends in another collinear order, 0.35 meV per spin below this order. That gain is 72.9% of the cooled state's energy. In that state the Cr–Cr pairs at 6.09 Å that are parallel in this order have a mean cosine of −1.00, and the Cr–Cr pairs at 6.45 Å that are opposed in this order have a mean cosine of +1.00.", "In a classical Monte Carlo (UppASD) the cooled state orders at 2.7 K, against 3.7 K in mean field. Since that state isn't the collinear order that was calculated, neither of its temperatures is given as a value.", "The remaining notes are on the crystal's structure and ground state.", "The crystal's relaxation began in space group I-42m with 8 atoms in the primitive cell, and didn't keep that symmetry.", "The crystal lies 43 meV per atom above another structure of this formula, one from Alexandria in space group Pnma.", "The magnetic order is undecided, since the lowest states are too close to rank with confidence.", "The pattern of the opposed spins is in doubt, since the order that was lowest in rougher runs seems to lack a change of structure by which the ground state gained. The gap depends on the order: in r²SCAN+U and on the same k-points, another state, with a net moment of 1.0 μB per formula unit, has a gap that is 0.24 eV narrower.", "In our tests on oxides of tetravalent or pentavalent Cr, so narrow a gap in r²SCAN with a U was typically a quarter of HSE06's. So it may be several times too narrow, though the only one that we could set against measurement was too wide."]}, "run_times": {"this_property": ["r²SCAN+U single point, 2 runs (16 atoms, 72 k-points, spin-polarised): 28 to 39 s each on 4 vCPUs (AMD EPYC).", "r²SCAN+U single point, 12 runs (32 atoms, spin-polarised): from 24 s (36 k-points) to 40 s (45 k-points) on 16 vCPUs (AMD EPYC), summing to 6.3 min.", "UppASD, classical Heisenberg Monte Carlo temperature scan with the model's ground state (2 spins and 16 couplings per cell, supercells of some thousands of spins): 28 s on 16 vCPUs (AMD EPYC).", "Together these used 1.9 vCPU-hours."]}}